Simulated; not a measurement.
{"material": "amorphous SiO₂/largely crystalline HfO₂ with an oxide layer of 50% Ba and 50% In, at 3.6×10¹⁴ cations/cm²", "family": "thinner and thicker dipole layers between amorphous silica and largely crystalline hafnia", "design": {"dopant": "Ba", "codopant": "In", "share": 50, "cations": 4}, "added_cations_1e14_per_cm2": {"Ba": 1.81, "In": 1.81}, "method": "Learned potentials made this structure. NEP89 quenched the two films, and PET-MAD relaxed them, and then, with every mass set to 25 u, melted the middle of the stack at 5000 K, held it at 3200 K for 4.5 ps, cooled it to 1400 K in 9 ps and then to 100 K, and relaxed it. r²SCAN at 500 eV (PAW, Γ point, dipole correction) then relaxed it for up to 12 steps, towards 0.12 eV/Å. Atoms tagged 0 stayed where the potentials put them, and those tagged 2 moved as one body. The undoped stacks' and crystalline oxides' values were calculated beforehand in the DFT code, with the same PAW files. A threshold shift is the vacuum step of a blank, which is the same stack with a layer of HfO₂, less this stack's. The blank's layer has as many cations as this one. What HSE06 adds to the blank is taken from a blank with eight. No cell was tested for whether bonds still join the silica to the hafnia.", "check_against_measurements": "At this dose the method failed its check. With La, Al and Y, mean shifts from the blank were 0.165 V off, where predicting no shift gives 0.166, though the three came out in the measured order. From the stack with no layer, which wasn't the check's zero, they were 0.05 V off. The measured values were interpolated or scaled from other doses, and the other elements and quantities are unchecked at this one. No measured shift was compared for Ba. No measured shift was compared for In.", "limits": "There is no silicon channel, gate metal or fixed charge, and the layer was put at the interface by hand. The potentials have no explicit long-range electrostatics. PET-MAD's energies favour large dipoles more than r²SCAN's do, so it probably exaggerates differences between layers. The slab's free faces can set its gap. The melt's height is fixed by an assumed volume for each oxide, which the added thickness mostly repeats.", "note": "This is one small glass. Its step scatters from glass to glass by 0.6 to 1.2 V, depending on the layer, so only the mean of many is a prediction. A state's shares are as the DFT code divides it among the atoms, and another division would give other shares.", "zero_of_the_shifts": "The blank only adds HfO₂ to HfO₂, which should shift nothing, yet its vacuum step lies 0.21 ± 0.05 V from that of the stack with no layer, for an unknown cause. So the zero of these shifts is unsure by about that much, and those from the blank were mostly more negative than the measured ones.", "threshold_shift_of_all_cells_V": {"mean": -0.468, "standard_error": 0.082, "cells": 128, "mean_from_the_stack_with_no_layer": -0.255}, "r2SCAN": {"vacuum_step_hafnia_less_silica_eV": -0.703, "slab_gap_eV": 4.112, "highest_filled_state_shares": {"O": 0.94, "Si": 0.01, "Hf": 0.05, "Ba": 0.0, "In": 0.0}, "lowest_empty_state_shares": {"O": 0.51, "Si": 0.02, "Hf": 0.29, "Ba": 0.01, "In": 0.18}, "threshold_shift_V": -0.969, "largest_force_left_eV_per_angstrom": 0.282, "dopants": {"Ba": {"effective_coordination_number": 6.3, "oxygen_bond_angstrom": 2.696, "share_of_its_oxygens_on_Si": 0.79, "share_of_its_oxygens_on_Hf": 0.43}, "In": {"effective_coordination_number": 5.22, "oxygen_bond_angstrom": 2.149, "share_of_its_oxygens_on_Si": 0.2, "share_of_its_oxygens_on_Hf": 0.8}}, "Si_O_Si_bridges": 44, "oxygens_on_one_Si": 9, "O_O_bonds": 0}, "structure_from_the_learned_potentials": {"cell_angstrom": [10.5, 10.5, 27.0], "elements": "O Si O O O O O O O O O O O Si Si Si O O Si Si O O O O Si Si O Si Si O Si O Si O O O O Si O Si Si O O O Si O O O O O Si O O O O O O O Si O Si O Si O O Si Si Si Si O O O Hf O O Hf Hf O O O O O O O O O O O O Hf O O O Hf O Hf O O O O O O Hf O Hf O O Hf Hf Hf O O Hf O O O Hf Hf O O O O Hf O Hf Hf O Hf O Hf O Hf O O Hf Hf O O O Hf O O O Hf Ba O O In O In Ba O O", "tags": "011001110001000011001101111100011001001110000010100101100001111000110011111211222221112122211112112122211122112122221122112121221122211222111212111111111", "positions_angstrom": [[9.02, 7.674, 5.908], [10.221, 1.028, 14.308], [3.358, 6.788, 10.712], [6.569, 7.898, 8.518], [5.704, 0.952, 7.559], [4.789, 6.134, 12.847], [7.128, 9.928, 10.097], [2.424, 1.885, 9.448], [7.184, 9.766, 5.97], [5.627, 4.313, 5.342], [6.888, 3.154, 7.226], [2.601, 2.961, 11.938], [9.786, 10.264, 5.867], [10.114, 6.482, 6.246], [3.222, 9.884, 6.188], [6.782, 3.162, 5.598], [1.547, 8.706, 12.279], [0.558, 10.104, 14.258], [4.653, 4.762, 6.607], [9.652, 3.538, 5.882], [5.72, 6.013, 10.226], [0.901, 7.226, 10.321], [3.261, 10.345, 7.74], [5.679, 2.501, 9.617], [6.976, 8.932, 11.469], [2.127, 6.343, 9.724], [1.975, 9.738, 9.891], [0.894, 8.822, 10.776], [9.175, 4.836, 8.504], [6.327, 1.685, 5.108], [5.993, 0.391, 6.035], [6.629, 1.291, 11.869], [1.988, 9.594, 13.564], [0.166, 2.249, 5.741], [3.303, 5.57, 6.183], [2.063, 4.655, 9.872], [5.41, 5.811, 7.573], [2.508, 6.942, 6.6], [5.496, 1.774, 16.836], [6.363, 2.706, 11.098], [7.797, 8.668, 9.263], [2.224, 7.022, 8.192], [3.272, 8.268, 6.107], [9.987, 6.098, 7.838], [8.67, 9.215, 6.398], [1.891, 0.118, 5.566], [10.004, 9.546, 10.626], [4.352, 3.371, 7.444], [6.931, 1.457, 14.486], [10.084, 5.055, 5.435], [0.534, 0.724, 6.27], [9.799, 4.793, 9.958], [1.067, 7.062, 5.888], [2.726, 0.469, 13.082], [7.888, 3.126, 10.733], [8.748, 9.251, 8.02], [8.274, 3.358, 5.026], [9.363, 3.619, 7.465], [5.638, 2.512, 8.032], [5.442, 3.619, 11.981], [7.492, 0.783, 13.141], [5.497, 8.282, 11.557], [1.888, 3.08, 10.473], [4.597, 10.316, 5.468], [0.81, 0.624, 7.899], [6.348, 6.304, 8.773], [2.433, 2.055, 13.309], [4.855, 6.779, 11.368], [2.168, 0.381, 8.789], [7.698, 5.417, 8.768], [9.104, 1.19, 13.054], [0.356, 2.675, 10.862], [3.868, 2.979, 16.244], [2.958, 1.546, 17.17], [7.608, 6.781, 14.81], [2.093, 0.999, 21.541], [9.474, 3.957, 11.675], [5.204, 6.907, 16.691], [3.842, 7.398, 21.973], [3.842, 10.205, 21.914], [7.341, 10.207, 21.921], [7.344, 2.148, 21.972], [3.842, 4.955, 21.919], [7.605, 1.065, 17.694], [9.075, 8.795, 16.406], [7.401, 9.647, 12.858], [9.082, 5.002, 19.965], [7.654, 6.324, 17.671], [9.091, 7.723, 20.157], [9.092, 1.001, 21.544], [5.591, 10.25, 19.96], [0.357, 3.857, 18.345], [0.117, 6.81, 14.972], [5.751, 0.02, 17.826], [2.992, 8.597, 14.4], [2.093, 6.25, 21.546], [0.294, 9.014, 18.391], [0.882, 2.148, 13.912], [9.081, 10.251, 19.959], [3.917, 9.389, 18.192], [7.34, 4.958, 21.927], [5.591, 5.002, 19.964], [5.594, 1.0, 21.545], [7.968, 7.811, 10.689], [9.108, 4.862, 17.875], [3.882, 4.154, 18.138], [3.842, 2.146, 21.971], [0.343, 3.586, 20.445], [7.392, 2.414, 16.193], [3.762, 8.367, 16.347], [2.09, 4.997, 19.963], [8.812, 4.14, 15.952], [3.844, 8.836, 20.442], [2.093, 2.471, 20.154], [5.592, 7.723, 20.16], [2.09, 10.246, 19.958], [7.157, 7.839, 16.452], [0.471, 7.904, 16.589], [0.34, 10.205, 21.911], [0.343, 7.398, 21.971], [5.663, 9.36, 16.172], [2.31, 4.316, 16.043], [0.343, 8.835, 20.441], [3.527, 2.685, 14.298], [7.342, 3.591, 20.448], [1.872, 0.175, 17.964], [7.344, 7.399, 21.974], [3.843, 3.587, 20.445], [1.896, 9.401, 16.459], [9.188, 10.354, 17.763], [0.344, 2.146, 21.97], [9.091, 6.252, 21.548], [5.595, 2.473, 20.159], [7.259, 9.108, 18.291], [9.12, 5.538, 14.488], [5.593, 6.251, 21.549], [9.092, 2.475, 20.157], [0.341, 4.956, 21.916], [7.996, 4.473, 13.144], [1.919, 5.105, 17.768], [0.084, 6.261, 17.687], [2.092, 7.72, 20.156], [5.819, 4.017, 15.681], [7.342, 8.84, 20.445], [9.171, 1.099, 9.607], [2.436, 6.932, 16.935], [10.455, 5.058, 12.979], [5.779, 5.178, 17.751], [7.362, 3.712, 18.214], [5.979, 4.629, 13.654], [2.233, 5.891, 13.7], [9.346, 1.192, 15.672], [0.179, 1.089, 18.02]]}, "structure_after_r2SCAN": {"cell_angstrom": [10.5, 10.5, 27.0], "elements": "O Si O O O O O O O O O O O Si Si Si O O Si Si O O O O Si Si O Si Si O Si O Si O O O O Si O Si Si O O O Si O O O O O Si O O O O O O O Si O Si O Si O O Si Si Si Si O O O Hf O O Hf Hf O O O O O O O O O O O O Hf O O O Hf O Hf O O O O O O Hf O Hf O O Hf Hf Hf O O Hf O O O Hf Hf O O O O Hf O Hf Hf O Hf O Hf O Hf O O Hf Hf O O O Hf O O O Hf Ba O O In O In Ba O O", "tags": "011001110001000011001101111100011001001110000010100101100001111000110011111211222221112122211112112122211122112122221122112121221122211222111212111111111", "positions_angstrom": [[9.02, 7.674, 5.908], [10.004, 1.075, 14.016], [3.184, 6.735, 10.693], [6.569, 7.898, 8.518], [5.704, 0.952, 7.559], [4.74, 6.417, 12.754], [7.122, 9.95, 10.083], [2.551, 1.835, 9.422], [7.184, 9.766, 5.97], [5.627, 4.313, 5.342], [6.888, 3.154, 7.226], [2.498, 3.072, 11.813], [9.786, 10.264, 5.867], [10.114, 6.482, 6.246], [3.222, 9.884, 6.188], [6.782, 3.162, 5.598], [1.095, 8.716, 12.054], [0.343, 10.162, 14.009], [4.653, 4.762, 6.607], [9.652, 3.538, 5.882], [5.588, 6.05, 10.173], [0.749, 7.061, 10.183], [3.261, 10.345, 7.74], [5.603, 2.607, 9.604], [6.69, 9.013, 11.401], [2.04, 6.254, 9.637], [1.687, 9.708, 9.79], [0.614, 8.655, 10.508], [9.175, 4.836, 8.504], [6.327, 1.685, 5.108], [5.993, 0.391, 6.035], [6.299, 1.354, 11.796], [1.72, 9.646, 13.221], [0.166, 2.249, 5.741], [3.303, 5.57, 6.183], [2.004, 4.584, 9.677], [5.41, 5.811, 7.573], [2.508, 6.942, 6.6], [5.388, 2.033, 16.571], [6.268, 2.822, 11.088], [7.955, 8.636, 9.414], [2.224, 7.022, 8.192], [3.272, 8.268, 6.107], [9.987, 6.098, 7.838], [8.67, 9.215, 6.398], [1.891, 0.118, 5.566], [9.613, 9.117, 10.172], [4.352, 3.371, 7.444], [6.818, 1.623, 14.352], [10.084, 5.055, 5.435], [0.534, 0.724, 6.27], [9.774, 4.678, 9.957], [1.067, 7.062, 5.888], [2.395, 0.506, 12.638], [7.84, 3.032, 10.709], [8.748, 9.251, 8.02], [8.274, 3.358, 5.026], [9.363, 3.619, 7.465], [5.638, 2.512, 8.032], [5.486, 3.852, 11.983], [7.217, 0.851, 13.016], [5.155, 8.491, 11.289], [1.849, 3.039, 10.317], [4.597, 10.316, 5.468], [0.81, 0.624, 7.899], [6.348, 6.304, 8.773], [2.211, 2.059, 13.069], [4.717, 6.914, 11.226], [2.168, 0.381, 8.789], [7.698, 5.417, 8.768], [8.862, 1.18, 12.788], [0.345, 2.488, 10.604], [3.778, 3.203, 15.96], [2.92, 1.921, 17.115], [7.472, 6.819, 14.423], [2.006, 1.316, 21.157], [9.5, 3.743, 11.653], [5.115, 7.175, 16.273], [3.755, 7.715, 21.589], [3.755, 10.522, 21.53], [7.254, 10.524, 21.537], [7.257, 2.465, 21.588], [3.756, 5.272, 21.535], [7.503, 1.339, 17.418], [8.96, 9.025, 15.985], [7.04, 9.715, 12.838], [8.996, 5.319, 19.581], [7.561, 6.622, 17.261], [9.004, 8.04, 19.774], [9.005, 1.318, 21.16], [5.504, 10.567, 19.576], [0.278, 4.184, 17.968], [0.045, 7.108, 14.521], [5.659, 0.249, 17.463], [2.798, 8.714, 14.008], [2.006, 6.567, 21.162], [0.203, 9.288, 17.965], [0.603, 2.216, 13.522], [8.994, 10.568, 19.576], [3.842, 9.625, 17.813], [7.253, 5.274, 21.543], [5.504, 5.318, 19.58], [5.507, 1.317, 21.161], [7.651, 7.774, 10.885], [9.036, 5.187, 17.521], [3.777, 4.492, 17.784], [3.755, 2.463, 21.587], [0.256, 3.903, 20.062], [7.262, 2.709, 15.972], [3.683, 8.639, 15.951], [2.003, 5.314, 19.579], [8.785, 4.355, 15.652], [3.757, 9.152, 20.059], [2.006, 2.788, 19.77], [5.506, 8.04, 19.776], [2.003, 10.563, 19.574], [7.073, 8.099, 16.013], [0.402, 8.23, 16.127], [0.253, 10.522, 21.527], [0.256, 7.715, 21.587], [5.574, 9.62, 15.768], [2.24, 4.564, 15.672], [0.256, 9.152, 20.058], [3.231, 2.461, 14.208], [7.256, 3.908, 20.064], [1.777, 0.473, 17.602], [7.257, 7.716, 21.59], [3.756, 3.904, 20.061], [1.87, 9.744, 16.055], [9.092, 10.628, 17.363], [0.257, 2.463, 21.586], [9.004, 6.569, 21.165], [5.508, 2.79, 19.776], [7.17, 9.358, 17.881], [9.168, 5.695, 14.174], [5.507, 6.568, 21.165], [9.006, 2.792, 19.773], [0.254, 5.273, 21.533], [8.047, 4.516, 12.941], [1.835, 5.407, 17.384], [-0.023, 6.561, 17.188], [2.006, 8.037, 19.772], [5.708, 4.264, 15.429], [7.255, 9.157, 20.062], [8.981, 1.137, 9.341], [2.336, 7.224, 16.531], [10.513, 4.978, 12.801], [5.677, 5.483, 17.385], [7.273, 4.02, 17.86], [6.123, 5.098, 13.504], [2.215, 6.026, 13.451], [9.234, 1.312, 15.403], [0.082, 1.368, 17.654]]}, "run_times": ["melt and quench of 2 cells with the learned potential PET-MAD, 64 runs (153 atoms): 2,117 to 4,718 s each on 4 vCPUs (AMD EPYC, Intel Xeon).", "r²SCAN relaxation, 128 runs (153 atoms): 93 to 873 s each on 16 vCPUs (AMD EPYC, Intel Xeon).", "HSE06 single point, 4 runs (153 atoms): 339 to 853 s each on 16 vCPUs (AMD EPYC, Intel Xeon)."]}